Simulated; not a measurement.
{"formula": "Na2OsO4", "space_group": "P-62m", "property": "Seebeck coefficient against doping and temperature", "of": {"carriers": "electrons"}, "method": {"name": "Boltzmann equation at a constant relaxation time, on HSE06's bands with spin–orbit coupling, as our own script fitted them to its levels and r²SCAN's", "program": "The DFT code and BoltzTraP2 26.3.1", "known_error": "In our tests on 16 doped crystals with gaps under 1 eV in r²SCAN, it missed 66 measured coefficients by 20 μV/K in the median, and nine in ten by under 70. Our checks add no k-points between the lines that a note describes, so a value can occasionally be off by several times what they show, above all where many bands cross near an edge, as in a supercell."}, "notes": ["Each mass is that of one parabolic band with as many electrons and the same conductivity or Seebeck coefficient.", "While one sign of carrier conducts, the coefficient depends on how the relaxation time changes with energy, and not on its length. The second set of values has scattering in proportion to the density of states, which in doped crystals missed measurements by more, nearly always falling short, and sometimes had the wrong sign.", "Doping only moves the Fermi level in the static crystal's bands, which is crude at 10²¹ per cm³. Phonon drag and polarons are left out, and whether the crystal can be so doped or so heated isn't calculated.", "The remaining notes are on the crystal's structure and ground state.", "A real form can lie above another if it is made at high pressure or temperature. DFT can also misrank two forms, as r²SCAN puts rutile above anatase, and hcp Co above bcc."], "caution": "Some of these results are doubtful; see the notes after them.", "values": {"net_doping_per_cm3": [1e+18, 1e+19, 1e+20, 1e+21], "seebeck_coefficient_microvolt_per_K": {"300 K": [-778, -579, -381, -184], "600 K": [-851, -652, -454, -258], "900 K": [-852, -677, -478, -279]}, "seebeck_coefficient_with_scattering_by_density_of_states_microvolt_per_K": {"300 K": [-784, -585, -386, -180], "600 K": [-833, -635, -436, -238], "900 K": [-815, -664, -466, -268]}, "seebeck_coefficient_by_axis_microvolt_per_K": {"a": {"300 K": [-732, -533, -335, -142], "600 K": [-843, -645, -447, -258], "900 K": [-879, -683, -485, -288]}, "c": {"300 K": [-794, -596, -397, -195], "600 K": [-853, -654, -456, -258], "900 K": [-846, -675, -477, -277]}}, "conductivity_over_relaxation_time_1e18_per_ohm_m_s": {"300 K": [0.0013, 0.013, 0.13, 1.3], "600 K": [0.0012, 0.012, 0.12, 1.2], "900 K": [0.0011, 0.011, 0.11, 1.1]}, "conductivity_over_relaxation_time_by_axis_1e18_per_ohm_m_s": {"a": {"300 K": [0.00052, 0.0052, 0.051, 0.4], "600 K": [0.00037, 0.0037, 0.037, 0.35], "900 K": [0.00034, 0.0034, 0.034, 0.33]}, "c": {"300 K": [0.003, 0.03, 0.3, 3.0], "600 K": [0.0028, 0.028, 0.28, 2.8], "900 K": [0.0026, 0.026, 0.26, 2.5]}}, "undoped_seebeck_coefficient_microvolt_per_K": {"900 K": 1010}, "undoped_seebeck_coefficient_with_scattering_by_density_of_states_microvolt_per_K": {"900 K": 1073}, "undoped_seebeck_coefficient_by_axis_microvolt_per_K": {"a": {"900 K": null}, "c": {"900 K": 1036}}, "undoped_conductivity_over_relaxation_time_1e18_per_ohm_m_s": {"900 K": 0.00046}, "undoped_conductivity_over_relaxation_time_by_axis_1e18_per_ohm_m_s": {"a": {"900 K": null}, "c": {"900 K": 0.0013}}, "undoped_carriers_of_each_sign_per_cm3": {"900 K": 2.4e+16}, "fermi_level_above_the_conduction_band_bottom_eV": {"300 K": [-0.19, -0.13, -0.07, 0.0], "600 K": [-0.41, -0.29, -0.17, -0.04], "900 K": [-0.65, -0.47, -0.29, -0.11]}, "conductivity_mass_in_electron_masses": {"300 K": [21, 21, 21, 22], "600 K": [24, 24, 24, 24], "900 K": [26, 26, 26, 26]}, "seebeck_mass_in_electron_masses": {"300 K": [9.0, 9.0, 9.0, 8.3], "600 K": [8.0, 8.0, 7.9, 7.8], "900 K": [6.4, 6.4, 6.4, 6.2]}, "highest_power_factor_over_relaxation_time_1e10_W_per_m_K2_s": {"300 K": 4.3, "600 K": 7.7, "900 K": 8.3}, "doping_at_that_power_factor_per_cm3": {"300 K": 1e+21, "600 K": 1e+21, "900 K": 1e+21}, "seebeck_coefficient_at_that_power_factor_microvolt_per_K": {"300 K": -184, "600 K": -258, "900 K": -279}, "gap_of_these_bands_eV": 1.79}, "structure": {"cell": {"a": 9.495, "c": 3.159}, "sites": [["Na", "1a", 0, 0, 0], ["Na", "2d", "1/3", "2/3", 0.5], ["Na", "3g", 0.3049, 0, 0.5], ["Os", "3f", 0.6703, 0, 0], ["O", "3g", 0.5425, 0, 0.5], ["O", "3g", 0.8064, 0, 0.5], ["O", "6j", 0.2159, 0.4325, 0]], "relaxed_in": "r²SCAN", "starting_structure": "a calculated one from the Materials Project"}, "ground_state": {"method": "r²SCAN", "program": "dft", "energy_above_hull_meV_per_atom": 10, "magnetic_order": "none"}, "notes_on_the_results": {"notes": ["The electrons are so heavy that they may hop rather than move in bands, which the calculation assumes.", "The bands are r²SCAN's, corrected by a fit to HSE06's own levels at 38 k-points. Near the edges the fit misses a point that is left out of it by about 2 meV, on average.", "The bands have a gap of 1.79 eV, against a gap of 0.53 eV in r²SCAN with spin–orbit coupling.", "Within 0.3 eV of their bottom, the conduction bands have minima at L (one valley), at H (2 valleys, in one spin–orbit branch, 0.08 eV higher) and at a point near k = (0, 0, 0.44) (2 valleys, in one spin–orbit branch, 0.11 eV higher). Here k is in the reciprocal axes of the conventional cell. Valleys with a barrier of under 15 meV between them count as one. Where the coupling parts the spins, a valley that is named for a point may lie beside it. Where two bands cross, the interpolation can make the crossing look like a valley.", "The sums count the calculated bands' states within 1.2 eV of the band edges, with BoltzTraP2's limit on the Fermi function's argument (fd._FD_XMAX) set to 60. For the second set, our script finds the mean squared velocity at each energy in bins of 0.005 meV, on up to eight randomly shifted k-meshes.", "BoltzTraP2 interpolated the bands from 276 k-points that symmetry leaves distinct, and misses further points near the edges by about 1 meV. The crystal's lattice planes lie up to 8.2 Å apart, so each k-point near a band edge was put on a line of 16 across the zone, at right angles to those planes. As a check, the sums were repeated with lines of half as many, with other random shifts. That changes the given tables of Seebeck coefficients and conductivities by 3% or less, with a coefficient's size taken as at least 86 μV/K and at most 500. The values along an axis are null wherever it conducts under 2% as well as the best, since the fit's errors of a few meV can exceed the bands' own dispersion along it.", "The undoped crystal's own electrons and holes change the coefficient by 10 μV/K or more up to 10¹⁸ per cm³ at 900 K, and the second set's often at heavier doping and lower temperature too. Those values hang on the gap, and on giving electrons and holes the same relaxation time.", "The undoped values hang on the gap, and the coefficient above all on the assumption that electrons and holes have the same relaxation time. At 900 K they hold only for a perfect crystal, since a real one's defects can outnumber so few carriers. At 300 and 600 K so few carriers cross the gap that they aren't given.", "The values without an axis are for grains of all orientations side by side. It can conduct under 5% as well in the plane of a and b as it does at best, so the coefficient there is of little use.", "The highest power factor is sought among the dopings of 10¹⁷ to 10²¹ per cm³ that give the coefficient the carriers' own sign, and leave the Fermi level within 0.5 eV of the gap. At 300, 600 and 900 K it is still rising at one of those limits.", "The remaining notes are on the crystal's structure and ground state.", "The crystal lies 10 meV per atom above another structure of this formula, one built by analogy with a form of Na₂UO₄, in space group Pba2.", "At its size, the gap in r²SCAN is typically 20 to 40% too narrow, by our tests, and can be under half the real one."]}, "run_times": {"this_property": ["r²SCAN+SOC single point with band energies, 5 runs (21 atoms, 81 k-points): from 23 s (bands at 3 k-points) to 74 s (bands at 82 k-points) on 16 vCPUs (Intel Xeon), summing to 3.8 min.", "Gaussian-process model of a hybrid's correction to the bands, 3 runs: 1 to 2 s each on 4 vCPUs (AMD EPYC), summing to 4 s.", "HSE06+SOC single point with band energies, 4 runs (21 atoms, 24 k-points, light settings): from 2.3 min (bands at 6 k-points) to 5.8 min (bands at 9 k-points) on 32 vCPUs (Intel Xeon), summing to 19 min.", "r²SCAN+SOC single point with band energies, 2 runs (21 atoms, 81 k-points, bands at 76 k-points): 1.7 min each on 16 vCPUs (Intel Xeon).", "BoltzTraP2, band interpolation and Boltzmann transport, 2 runs (21 atoms, 18 bands): 25 s (183 irreducible k-points) and 33 s (276 irreducible k-points) on 4 vCPUs (AMD EPYC).", "BoltzTraP2, band interpolation and search for valleys (21 atoms, 18 bands, 130 irreducible k-points): 4 s on 4 vCPUs (AMD EPYC).", "Together these used 12 vCPU-hours."]}}